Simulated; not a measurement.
{"property": "adsorption energy", "adsorbate": "SiI4", "adsorbate_name": "silicon tetraiodide", "adsorbate_formula": "I4Si", "surface": "TiN(111), with a full layer of NH in the places of the next N", "series": ["Adsorption of the compounds SiX4 on TiN(111), with a full layer of NH in the places of the next N, changing the ligands", "Adsorption of the compounds MI4 on TiN(111), with a full layer of NH in the places of the next N, changing the central atom M"], "definition": "The energy of the slab with one adsorbate, less those of the relaxed clean slab and the free adsorbate, so that a negative one means binding. It has no zero-point, thermal or spin–orbit term.", "method": "Plane-wave PAW DFT, with a dipole correction and Gaussian smearing of 0.2 eV, extrapolated to none. r²SCAN+rVV10 relaxed the slabs at a cutoff of 570 eV with a shifted 2×2 mesh, and their energies are single points with a shifted 3×3 mesh. rev-vdW-DF2 and vdW-DF2 each relaxed the lowest structure and its references again, with no search of its own (so a looser form may be lower in it) and with the slab scaled to its own lattice, at 510 eV (570 for vdW-DF2). The free adsorbate is in a box, at Γ with 0.01 eV of smearing. The DFT code's cutoffs are the middle of a smooth edge, and its single points have its search for lower electronic states. The slab's runs have no spin.", "slab": "The slab was cut from the bulk crystal, with 7 atomic layers, of which 4 are Ti. The lowest 3 are held at the bulk's places. A held layer of O covers its back. Its cell has 48 Ti, 48 N, 12 H and 12 O, and one adsorbate on one side, which is 1.08 per nm².", "search": "The learned potential PET-MAD with D3 and another learned potential proposed poses from 208 starts and 48 further moves. DFT took a few steps in 9 trials, and went on to relax 4. The search was for the whole molecule, and didn't look for its reactions, whose products may lie much lower. Starts were put in contact, so a barrier may lie between the gas and a structure here.", "known_errors": "This sort of face wasn't checked against measurements. On others r²SCAN+rVV10 mostly bound small adsorbates too strongly, with mean errors of 23% for atoms, radicals and CO on bare metals, 31% for other molecules there and 41% on bare conducting compounds. Against the RPA on its own structures, on Cu, Ru, Mo and TiN, r²SCAN+rVV10 bound molecules more strongly by 0.42 eV on average (44%, in 38 cases), and atoms and radicals by 0.45 eV (12%, in 17). rev-vdW-DF2 did so by 21% and 13%. In 70 random cases, two searches that were at least as thorough as this one differed by over 0.05 eV in five (by up to 1.2 eV, or about 50%), and in a sixth only one of them found a minimum with the molecule whole. So a lower structure is missed in a few per cent or more. In 25 cases, 1.3 to 2 times the area moved the energy by 0.02 eV on average (1%), and 0.19 at most. On ten metallic faces two more held layers moved CO's and O's energies by 0.06 eV on average (2%), and by 0.13 at most.", "notes": ["The full, ordered layer is an idealised ending."], "adsorption_energy_eV": {"r²SCAN+rVV10": -0.8, "rev-vdW-DF2": -0.79, "vdW-DF2": -0.95}, "agreement": "The 3 functionals agree on the sign. They span 0.16 eV, or 20% of r²SCAN+rVV10's value.", "log10_of_the_desorption_rate_per_s": {"about": "Only an estimate, which takes the binding energy for the barrier. Its prefactor of 1e16 per second is assumed, and could be off by two or three powers of ten. Each 0.1 eV of error in the energy is about another, and r²SCAN+rVV10 mostly binds too strongly, so the true rate is probably higher, and may lie outside the range. A reaction may come first.", "150 °C": {"r²SCAN+rVV10": 6, "range_over_the_functionals": [5, 7]}, "300 °C": {"r²SCAN+rVV10": 9, "range_over_the_functionals": [8, 9]}}, "in_r²SCAN+rVV10": {"geometry": {"about": "A bond here is a distance within 0.4 Å of the sum of two covalent radii, or 0.3 Å with H.", "binding": "No atom of it is within bonding distance of the surface. It accepts 3 hydrogen bonds.", "hydrogen_bonds_ang": [{"surface N–H···I": 2.88}, {"surface N–H···I": 2.88}, {"surface N–H···I": 2.89}], "height_of_its_lowest_I_over_the_outermost_N_ang": 3.54, "its_most_changed_bonds_free_and_adsorbed_ang": {"I–Si": [[2.438, 2.525], [2.438, 2.525], [2.438, 2.524], [2.438, 2.468]]}, "largest_move_in_the_slab_but_for_H_ang": {"N": 0.01}, "shortest_distance_to_its_periodic_images_ang": 6.25}, "parts_of_the_energy_eV": {"straining_the_slab": 0.02, "straining_the_adsorbate": 0.14, "between_its_periodic_images_without_the_slab": -0.02, "joining_the_two_in_those_shapes": -0.94}, "rVV10's_term_within_the_whole_eV": -0.48, "bader_charges_e": {"net_on_the_adsorbate's_atoms": -0.32, "at_its_closest_bonds_before_and_after": {"surface H (which had bonds to 1 N)": [0.35, 0.38], "adsorbate I (which had bonds to 1 Si)": [-0.51, -0.43]}}, "dipole_of_the_free_adsorbate_debye": 0.02, "work_function_clean_and_covered_eV": [2.49, 4.04], "vibrations": {"about": "Harmonic and unscaled. The slab is fixed. Modes against the surface are rough, and those under 100 cm⁻¹ aren't listed.", "free_per_cm": [404, 402, 402, 168], "adsorbed_per_cm": [377, 339, 339, 119], "change_of_zero_point_energy_on_adsorption_eV": -0.01}, "other_relaxed_structures": [{"binding": "No atom of it is within bonding distance of the surface. It accepts 6 hydrogen bonds.", "energy_from_the_same_zero_eV": -0.79}], "structure": {"about": "In Å, from the slab's nearest atom, with z along the outward normal.", "cell_ang": [[10.347, 0.0, 0.0], [-5.174, 8.961, 0.0], [0.0, 0.0, 31.0]], "adsorbate": ["Si -0.88 1.48 3.38", "I -1.09 3.85 2.54", "I 1.28 0.49 2.53", "I -0.87 1.48 5.85", "I -2.81 0.11 2.53"], "nearest_atoms_of_the_slab": ["H 0.00 0.00 0.00", "H -2.58 1.47 0.00", "H -0.02 2.97 0.00", "H -2.57 4.43 0.01", "H 2.54 1.48 0.01", "H -2.57 -1.47 0.01", "H -5.17 0.00 0.01", "H 0.00 5.94 0.01", "H 2.56 -1.50 0.01", "N -0.01 -0.01 -1.02", "N -2.58 1.49 -1.02", "N 0.00 2.98 -1.02", "N -2.59 -1.50 -1.01", "N -2.59 4.48 -1.01"]}}, "as_the_other_functionals_relaxed_it": {"rev-vdW-DF2": {"lattice_longer_by_percent": 0.1, "distance_from_its_I_to_H_ang": 3.02}, "vdW-DF2": {"lattice_longer_by_percent": 2.5, "distance_from_its_I_to_H_ang": 3.11}}, "orbital_levels_from_the_vacuum_eV": {"about": "An empty level within 1.2 eV of the vacuum is left out.", "r²SCAN+rVV10": {"free_adsorbate": {"highest_filled": -6.88, "lowest_empty": -3.25}}}, "runs_below": "They are those on the slab with its adsorbate, and any that ran out of memory. The references' had like inputs, and are left out with their warnings. The first steps were stopped after six on purpose, which the DFT code can call a failure.", "run_times": ["relaxations with a learned potential, and not DFT (125 atoms): 22 s on one shared H100.", "search for poses with the learned potential PET-MAD-S 1.6.0 and D3 (125 atoms): 1,303 s on 16 vCPUs (AMD EPYC).", "r²SCAN+rVV10 first steps from several poses in the DFT code, 3 runs (125 atoms): 320 to 988 s each on 8 vCPUs (AMD EPYC, Intel Xeon).", "r²SCAN+rVV10 relaxation, 2 runs (125 atoms): 139 to 265 s each on 8 vCPUs (AMD EPYC).", "r²SCAN+rVV10 forces at displaced structures, for vibrations, in the DFT code (125 atoms): 1,671 s on 8 vCPUs (AMD EPYC).", "run in the DFT code that needed more memory, 2 runs: 398 to 2,585 s each on 8 vCPUs (AMD EPYC, Intel Xeon).", "r²SCAN+rVV10 single point (125 atoms): 494 s on 16 vCPUs (AMD EPYC).", "r²SCAN+rVV10 single point, 3 runs (125 atoms): 537 to 2,410 s each on 8 vCPUs (Intel Xeon).", "rev-vdW-DF2 relaxation (125 atoms): 189 s on 8 vCPUs (Intel Xeon).", "rev-vdW-DF2 single point (125 atoms): 132 s on 8 vCPUs (AMD EPYC).", "vdW-DF2 relaxation (125 atoms): 437 s on 8 vCPUs (Intel Xeon).", "vdW-DF2 single point (125 atoms): 77 s on 16 vCPUs (AMD EPYC)."]}